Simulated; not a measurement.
{"formula": "Sr2Pd2Cu15", "space_group": "R-3m", "property": "electric field gradients and quadrupole couplings", "method": {"name": "r²SCAN", "program": "our DFT code", "known_error": "In our tests on 74 crystals, 83 quadrupole couplings of various elements lay typically 10% from the measured ones, and within 25% four times in five, though small ones can be far off."}, "notes": ["The gradients are for atoms at rest. Vzz is the tensor's principal value of largest size. A coupling is the size of eQVzz/h, for the isotope's tabulated quadrupole moment Q (Stone, IAEA, INDC(NDS)-0833, 2021). A site's number counts its element's sites in the structure's order.", "The gradient at Pd is what is left of large parts that cancel. In our repeats of gradients over 0.3 × 10²¹ V/m² that passed our other checks, our DFT code's and VASP's sizes differed by over a quarter at 3 of 36 sites of Pd and 12 of 55 of Pt."], "caution": "Some of these results are doubtful; see the notes after them.", "structure": {"cell": {"a": 8.713, "c": 12.443}, "sites": [["Sr", "6c", 0, 0, 0.3429], ["Pd", "6c", 0, 0, 0.1042], ["Cu", "9d", 0.5, 0, 0.5], ["Cu", "18f", 0.2888, 0, 0], ["Cu", "18h", 0.1648, 0.8352, 0.1778]], "relaxed_in": "r²SCAN", "starting_structure": "a calculated one from the Alexandria database"}, "values": {"sites": {"Sr": {"Vzz_1e21_V_per_m2": 1.07, "asymmetry": 0.0, "isotope": "87Sr", "quadrupole_coupling_size_MHz": 7.91, "highest_NQR_line_MHz": 1.32}, "Pd": {"Vzz_1e21_V_per_m2": 4.02, "asymmetry": 0.0, "isotope": "105Pd", "quadrupole_coupling_size_MHz": 64.2, "highest_NQR_line_MHz": 19.3}, "Cu1": {"Vzz_1e21_V_per_m2": 3.71, "asymmetry": 0.0, "Vzz_axis": "at 53° to its shortest bond (to Cu)", "isotope": "63Cu", "quadrupole_coupling_size_MHz": 19.7, "highest_NQR_line_MHz": 9.86}, "Cu2": {"Vzz_1e21_V_per_m2": -2.95, "asymmetry": 0.77, "Vzz_axis": "along c", "isotope": "63Cu", "quadrupole_coupling_size_MHz": 15.7, "highest_NQR_line_MHz": 8.59}, "Cu3": {"Vzz_1e21_V_per_m2": -3.35, "asymmetry": 0.83, "Vzz_axis": "at right angles to c", "isotope": "63Cu", "quadrupole_coupling_size_MHz": 17.8, "highest_NQR_line_MHz": 9.88}}}, "ground_state": {"method": "r²SCAN", "program": "our DFT code", "energy_above_hull_meV_per_atom": 44, "magnetic_order": "none"}, "notes_on_the_results": {"notes": ["By Löwdin's projections, Cu1's d orbitals hold 9.78 electrons, and dxy + dx²−y² − (dxz + dyz)/2 − dz² is 0.00, with z along the axis of Vzz; Cu2's d orbitals hold 9.80 electrons, and dxy + dx²−y² − (dxz + dyz)/2 − dz² is +0.01, with z along the axis of Vzz; Cu3's d orbitals hold 9.78 electrons, and dxy + dx²−y² − (dxz + dyz)/2 − dz² is +0.02, with z along the axis of Vzz. These counts move charge from anions to cations, so they compare only between sites with like neighbours, and to about 0.03 electron. A positive imbalance makes Vzz more positive, but uneven p orbitals, which aren't counted, often outweigh it.", "At Sr and Pd, a coarser mesh of k-points may change the gradient by up to a quarter, or by 0.04 × 10²¹ V/m² where it is small.", "Where the asymmetry is near 1, Vzz's sign and axis say little."]}, "run_times": {"this_property": ["Our DFT code, r²SCAN single point with electric field gradients, 2 runs (19 atoms): 21 s (400 k-points) and 59 s (864 k-points) on 16 vCPUs (Intel Xeon).", "Our DFT code, r²SCAN single point (19 atoms, 400 k-points): 56 s on 16 vCPUs (Intel Xeon).", "Together these used 36 vCPU-minutes."]}}